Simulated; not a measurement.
{"fragment": "Mo(CO)6", "formula": "MoC6O6", "covered_by": "CO*, 8 in the cell, or 4.6 a nm²", "face": "Mo(110)", "about": "Part of a network of reactions for the thermal atomic layer deposition of Mo on itself. The slab was cut from the crystal at rev-vdW-DF2's lattice (a = 3.149 Å), and is 6.7 Å thick, with its lowest 50% of atoms held. In rev-vdW-DF2's tests of this slab with Cl, CO and an adatom, a finer k-mesh than the energies' moved an energy of adsorption by up to 0.03 eV (1.5%), a wider cell (where the site was the same) by 0.02 eV (0.8%), and more held layers by 0.02 eV (0.9%), where the percentages are of those energies' mean size. ", "method": "Plane-wave PAW DFT in our DFT code. rev-vdW-DF2 made the structures and vibrations, from starts that learned potentials proposed, and r²SCAN+rVV10, optB88-vdW and RPBE are single points on those structures. optB88-vdW is close kin to rev-vdW-DF2, so their agreement shows little. RPBE has no dispersion, so it binds large fragments too weakly, to the slab and to each other. A star marks what is adsorbed. Energies are electronic, with no zero-point energy unless they say so. PET-MAD ran with D3 dispersion. The slab is Mo100, with its lowest 50 atoms held, in a cell of 1.75 nm² by 25 Å, with a dipole correction. Its k-mesh is 2×2 shifted for structures and 3×3 for energies, which are extrapolated from a Gaussian smearing of 0.2 eV. Each energy had a search for lower electronic states. rev-vdW-DF2's also tested for a magnet, and the other methods have spin only where it found one. In a bond or a structure the slab's atoms are marked (s) and the layer's (l), and z is from the slab's highest atom under the layer alone. Atoms count as bonded within 1.22 times the sum of their covalent radii plus 0.1 Å, and hollows of different stacking aren't told apart. Wavenumbers are with the slab held still, so by the reduced mass the stretch of a bond to one of its atoms is too low, by up to about half where that atom is much the lighter. The layer is held still too, so the stretch of a heavy atom's bond to one of its light atoms can be several times too low. The layer's copies are spectators, and whatever the equation names is added to them. Every structure has that same count, which stay whole on the slab but are arranged anew, and its energy is taken against the layer alone, as its own search arranged it, which needn't be the lowest way. What is added can squeeze the spectators into the rest of a small cell, which can cost more than on a wide face at this coverage. Only a metal atom that is added, bare or in a complex, may bond to spectators, and not if one of its ligands is their like. Any other bond to one counts as another species, and so as another step. Whether such a layer would form, or last at a process's temperature, isn't tested here.", "the_layer_alone_in_rev-vdW-DF2": {"copies_by_their_bonds": {"C to 3 Mo; O to 1 Mo": 5, "C to 3 Mo; O to 2 Mo": 2, "C to 2 Mo": 1}}, "known_errors": ["Against 9 binding energies of H, O and small molecules on Ru, Rh and Ir, derived from measurements, the mean absolute error was 0.33 eV (29% of the mean size) in rev-vdW-DF2, 0.49 (43%) in r²SCAN+rVV10, 0.33 (29%) in optB88-vdW and 0.29 (25%) in RPBE. In rev-vdW-DF2, all of them were too strong. RPBE's error is mostly that of NH₃ and two alkanes, which it binds too weakly or not at all. In rev-vdW-DF2, 7 differences between them of over 0.2 eV (0.61 on average) were 25% off, and 100% had the right sign. So rev-vdW-DF2 missed our pass mark (0.2 eV and 25%, with differences under 50% off and 85% right in sign). Trends between faces are barely tested. No measured case had a halogen, a precursor or a large ligand, or was on Mo or a compound.", "In all 26 whole reactions that were checked against tabulated enthalpies (of metal halides, carbonyls and RuO₄), all four methods put the way from the gaseous precursor to the film too far uphill, by a mean 1.6 to 1.9 eV a molecule (47% to 57% of the mean size). Their spread doesn't show this error, and how it's shared among the steps is unknown.", "That check is of clean faces. Among spectators only two values were checked, water's binding among O on Ru and CO's barrier to burning among O on Rh (with 0.44 of a layer, against the measured 0.5), and the mean absolute error was 0.18 eV (20% of the mean size) in rev-vdW-DF2, 0.33 (37%) in r²SCAN+rVV10, 0.18 (21%) in optB88-vdW and 0.27 (30%) in RPBE. These are too few for a pass.", "A lower arrangement may exist. A fragment that is no step's reactant has seldom had such a start.", "Of 161 random states and tops on covered faces, a search twice as long from another seed found one lower by over 0.1 eV for 29 (18%), by 1.12 eV at most, and only a higher one for 25. It found one for 1 of the 2 that had none.", "In 14 random cases with no spin in the narrower cells, VASP's r²SCAN+rVV10 gave the saddles' heights over their two ends within 0.008 eV of this program's on average (1.0% of their mean size), and 0.04 eV at worst."], "search": "The learned potential PET-MAD relaxed 56 starts, and then 48 changes to the lowest. The starts brought the free molecule down onto the layer or into a hole in it, or took its poses from the clean face, so a lower form may lie behind a barrier. Some were set aside, as it broke up (1 start). Another learned potential relaxed the lowest again. DFT relaxed 4 of the proposed structures.", "reaction": "Mo(CO)6(g) → Mo(CO)6*", "its_energy_eV": {"covered": {"rev-vdW-DF2": -4.41, "r²SCAN+rVV10": -4.78, "optB88-vdW": -4.25, "RPBE": -1.95, "range": "2.83 eV, 74% of their mean size (0.53 eV without RPBE)", "signs": "agree"}, "clean": {"rev-vdW-DF2": -4.69, "r²SCAN+rVV10": -5.26, "optB88-vdW": -4.4, "RPBE": -2.05}}, "rise_from_the_clean_face_eV": {"rev-vdW-DF2": 0.28, "r²SCAN+rVV10": 0.48, "optB88-vdW": 0.15, "RPBE": 0.1, "range": "0.38 eV, 150% of their mean size (0.33 eV without RPBE)", "signs": "agree"}, "entrance": "PET-MAD pressed the molecule through the layer onto the slab and lifted it off in several ways, and DFT relaxed only the highest point of the lowest one or two, with the height of its centre held and springs that keep its bonds from stretching far, which can raise it. A point whose layer then moved by over 0.8 Å is passed over, so the easiest way in may be lower. It lay 4.3 Å from the slab, and at -0.30 eV against the free molecule in rev-vdW-DF2. So no clear barrier over the gas was seen, but the potential may hide one further in.", "in_rev-vdW-DF2": {"bonded": "Mo to 4 Mo; C to 3 Mo (×3); O to 2 Mo; O to 1 Mo; O to 3 Mo", "bonded_on_the_clean_face": "Mo to 4 Mo; C to 3 Mo (×3); O to 1 Mo; O to 2 Mo; O to 3 Mo", "bonds_to_the_slab_Å": {"Mo1–Mo(s)": [2.77, 2.98, 3.0, 3.46], "C6–Mo(s)": [2.08, 2.25, 2.28], "O7–Mo(s)": [2.14, 2.27], "C8–Mo(s)": [2.12, 2.38, 2.56], "O9–Mo(s)": [2.14], "C12–Mo(s)": [2.06, 2.14, 2.33], "O13–Mo(s)": [2.31, 2.33, 2.37]}, "own_bonds_Å": {"Mo1–C2": 2.02, "C2–O3": 1.15, "Mo1–C4": 2.04, "C4–O5": 1.15, "Mo1–C6": 2.27, "C6–O7": 1.35, "Mo1–C8": 2.19, "C8–O9": 1.27, "Mo1–C10": 2.06, "C10–O11": 1.15, "Mo1–C12": 2.41, "C12–O13": 1.35}, "bader_charge_e": -2.83, "bader_charges_e": {"Mo1": 1.23, "C2": 0.91, "O3": -1.07, "C4": 0.86, "O5": -1.08, "C6": -0.24, "O7": -1.05, "C8": 0.11, "O9": -1.08, "C10": 0.93, "O11": -1.07, "C12": -0.23, "O13": -1.07}, "work_function_eV": {"the_layer_alone": 5.67, "with_it": 5.72}, "wavenumbers_cm-1": "35 50 57 64 82 84 103 116 140 145 163 248 253 270 284 295 326 347 358 367 382 383 392 410 413 432 443 454 475 513 527 534 538 1041 1054 1316 2001 2018 2044", "to_the_nearest_spectators_Å": ["O9–C(l) 3.02", "O5–O(l) 3.06", "O9–O(l) 3.24"], "structure_Å": "Mo1 0.00 0.00 2.26; C2 0.96 -1.24 3.54; O3 1.51 -1.94 4.25; C4 -1.71 -0.09 3.39; O5 -2.63 -0.17 4.07; C6 2.04 0.14 1.27; O7 3.33 0.21 1.67; C8 -0.47 -2.03 1.60; O9 -0.50 -3.21 2.06; C10 0.76 1.46 3.50; O11 1.22 2.24 4.20; C12 -0.78 2.07 1.31; O13 -1.76 2.96 1.55; Mo(s) -1.38 -1.19 -0.12; Mo(s) -2.22 1.28 -0.05; Mo(s) 1.34 -1.30 -0.06; Mo(s) 0.65 1.41 -0.02; Mo(s) 3.29 1.43 -0.09; Mo(s) 4.13 -1.15 0.03; Mo(s) -0.36 -3.79 0.00; Mo(s) -0.36 3.92 -0.04; Mo(s) -3.13 3.92 -0.04; C(l) -0.58 -6.21 1.70; O(l) -5.07 0.39 2.32; O(l) 2.08 -5.03 2.78"}, "run_times": ["a search for a fragment's layers with the learned potential PET-MAD (166 atoms): 9,360 s on 16 vCPUs (AMD EPYC).", "anneals by molecular dynamics, and relaxations with a learned potential, and not DFT (116 atoms): 78 s on one shared H100.", "relaxations with a learned potential, and not DFT, 2 runs (116 to 129 atoms): 2 s each on one shared H100.", "rev-vdW-DF2 relaxation of a slab in our DFT code, 8 runs (116 to 129 atoms): 185 to 1,101 s each on 16 vCPUs (AMD EPYC, Intel Xeon).", "rev-vdW-DF2 single point on a slab in our DFT code, with a search for lower electronic states, 6 runs (116 to 129 atoms): 101 to 1,344 s each on 16 vCPUs (AMD EPYC, Intel Xeon).", "a search for a fragment's poses with the learned potential PET-MAD (113 atoms): 598 s on 16 vCPUs (AMD EPYC).", "a search for a fragment's poses among spectators with the learned potential PET-MAD (129 atoms): 1,699 s on 16 vCPUs (AMD EPYC).", "r²SCAN+rVV10 single point on a slab in our DFT code, with a search for lower electronic states, 4 runs (116 to 129 atoms): 322 to 435 s each on 16 vCPUs (AMD EPYC, Intel Xeon).", "optB88-vdW single point on a slab in our DFT code, with a search for lower electronic states, 4 runs (116 to 129 atoms): 117 to 187 s each on 16 vCPUs (AMD EPYC, Intel Xeon).", "RPBE single point on a slab in our DFT code, with a search for lower electronic states, 4 runs (116 to 129 atoms): 121 to 406 s each on 16 vCPUs (AMD EPYC, Intel Xeon).", "rev-vdW-DF2 force constants of an adsorbate by finite differences in our DFT code, 3 runs (129 atoms): 906 to 1,962 s each on 16 vCPUs (AMD EPYC, Intel Xeon).", "rev-vdW-DF2 relaxation with a molecule's height held in our DFT code, with the learned potential PET-MAD choosing the steps, 2 runs (129 atoms): 568 to 803 s each on 16 vCPUs (AMD EPYC).", "a run of our DFT code that needed more memory, 2 runs (116 to 129 atoms): 225 to 767 s each on 16 vCPUs (AMD EPYC, Intel Xeon).", "rev-vdW-DF2 single point on a slab in our DFT code, with a search for lower electronic states, 2 runs (116 to 129 atoms): 378 to 523 s each on 32 vCPUs (Intel Xeon)."]}